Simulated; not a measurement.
{"formula": "CrO(SeO4)", "space_group": "P-1", "property": "altermagnetism and spin splitting", "method": {"name": "r²SCAN", "program": "dft", "known_error": "Its classing of a given order agreed with a second analysis for all 137 antiferromagnets in our tests, so it is as sure as the calculated order and structure."}, "notes": ["These values belong to the calculated collinear order, which may well not be the real one, and another order would have others.", "The remaining notes are on the crystal's structure and ground state.", "r²SCAN can choose the wrong magnetic order, or give one to a crystal that really has none."], "caution": "The crystal's structure or ground state is in some doubt; see the notes after the results.", "values": {"is_altermagnet": false, "largest_spin_moment_within_a_sphere_μB": 2.01}, "structure": {"cell": {"a": 5.242, "b": 5.265, "c": 7.008, "alpha": 109.67, "beta": 109.46, "gamma": 91.14}, "sites": [["Cr", "1a", 0, 0, 0], ["Cr", "1b", 0, 0, 0.5], ["Se", "2i", 0.3788, 0.6244, 0.2512], ["O", "2i", 0.0442, 0.9585, 0.7419], ["O", "2i", 0.2507, 0.7336, 0.0482], ["O", "2i", 0.2748, 0.7575, 0.4583], ["O", "2i", 0.2855, 0.3237, 0.6558], ["O", "2i", 0.3174, 0.2908, 0.1579]], "relaxed_in": "r²SCAN", "starting_structure": "a calculated one from the Alexandria database"}, "ground_state": {"method": "r²SCAN", "program": "dft", "energy_above_hull_meV_per_atom": 55, "magnetic_order": "antiferromagnetic", "kind_of_order_is_decided_in_this_method": false}, "notes_on_the_results": {"notes": ["In the calculated order, spins are parallel out to 3.50 Å, and opposed in all of the Cr1–Cr1 pairs at 5.24 Å and in all of the Cr2–Cr2 pairs at 5.24 Å. An element's sites are numbered as they come in the structure. The real crystal's pattern can be another.", "It isn't an altermagnet, since a translation takes one spin's atoms to the other's, which makes the two spins' bands the same at every k-point. None of the orders that were searched is one.", "The remaining notes are on the crystal's structure and ground state.", "The magnetic order is undecided, since the lowest states are too close to rank with confidence.", "Without a U, the gap in r²SCAN of a compound with moments on an open d shell can be several times too narrow."]}}